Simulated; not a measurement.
{"formula": "PdAu8Sn2", "space_group": "Immm", "property": "plasma frequency and Fermi velocity", "method": {"name": "r²SCAN", "program": "The DFT code and BoltzTraP2 26.3.1", "known_error": "In our tests on 28 metals, its plasma frequencies missed the measured ones by 13% in the median and were mostly too high, most of all in the magnets Fe and FeSn, at 1.7 and 2.6 times the measured."}, "notes": ["BoltzTraP2 interpolated the bands from 3278 irreducible k-points. The sums over the Fermi surface are at 300 K, without spin–orbit coupling. The plasma frequency is Drude's, unscreened. All electrons are taken to have one mean free path λ, which isn't calculated. Correlations that make electrons heavier are left out."], "structure": {"cell": {"a": 4.154, "b": 8.473, "c": 11.908}, "sites": [["Pd", "2a", 0, 0, 0], ["Au", "4h", 0, 0.2601, 0.5], ["Au", "4j", 0.5, 0, 0.1741], ["Au", "8l", 0, 0.2501, 0.1597], ["Sn", "4i", 0, 0, 0.3478]], "relaxed_in": "r²SCAN", "starting_structure": "a calculated one from the Alexandria database"}, "values": {"plasma_frequency_eV": 5.6, "rms_fermi_velocity_1e5_m_per_s": 8.18, "resistivity_times_mean_free_path_1e-16_ohm_m2": 13.3, "lowest_plasma_frequency_eV": 4.96, "highest_plasma_frequency_eV": 5.94, "resistivity_times_mean_free_path_along_best_axis_1e-16_ohm_m2": 12.0, "resistivity_times_mean_free_path_along_worst_axis_1e-16_ohm_m2": 16.2}, "ground_state": {"method": "r²SCAN", "program": "dft", "energy_above_hull_meV_per_atom": 76, "magnetic_order": "none"}, "notes_on_the_results": {"notes": ["The plasma frequency is 5.94 eV along a, 5.86 along b and 4.96 along c, with a root mean square of 5.60. On their own k-mesh, these sums have 0.34 states per eV and atom at the Fermi level.", "The resistivity times λ is 12.0 × 10⁻¹⁶ Ω m² along a, 12.3 along b and 16.2 along c, with a harmonic mean of 13.3."]}, "run_times": {"this_property": ["r²SCAN single point with band energies, 13 runs (11 atoms, 288 k-points): from 11 s (bands at 76 k-points) to 60 s (bands at 576 k-points) on 16 vCPUs, summing to 6.6 min.", "BoltzTraP2, band interpolation and Boltzmann transport, 4 runs (11 atoms, 6 bands): from 8 s (76 irreducible k-points) to 14 s (1,151 irreducible k-points) on 4 vCPUs (AMD EPYC), summing to 44 s.", "BoltzTraP2, band interpolation and Boltzmann transport (11 atoms, 6 bands, 3,278 irreducible k-points): 40 s on 32 vCPUs (Intel Xeon).", "Together these used 2.2 vCPU-hours."]}}